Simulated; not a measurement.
{"formula": "Cs2CaCrI6", "space_group": "C2/m", "property": "magnetic ground state among collinear orders", "method": {"name": "r²SCAN+U+rVV10 (U = 1 eV on Cr)", "program": "dft", "known_error": "On oxides and halides with a U in our tests, it told rightly whether a magnet has a net moment or is an antiferromagnet in 158 of 184, missed measured ordered moments by 0.3 μB on average, and gave an order to 10 of 11 that really have none. Its competing phases and elements may have used any of our builds. Put on one zero, their energies agreed within 0.13 meV per atom in nine of ten, but about one magnetic run in fifty ended in another state."}, "notes": ["The moments are spins alone, and a site's is that within a sphere whose radius is about 0.4 of its atom's shortest bond.", "A label such as I2 counts that element's sites, in the structure's order.", "The values with spin–orbit coupling rest on a further run, with no atom moved and the spins started along c. All the others leave it out.", "In our tests on five chlorides and bromides, the gap in r²SCAN with a U was up to 1.5 eV too narrow.", "With a U, an order of the d orbitals can distort a crystal far more than it really does."], "caution": "Some of these results are doubtful; see the notes after them.", "values": {"magnetic_order": "antiferromagnetic", "kind_of_order_is_decided_in_this_method": false, "net_moment_μB_per_formula_unit": 0.0, "site_moments_μB": {"Cr": [3.76, -3.76], "I2": [0.03, -0.03]}, "with_spin_orbit": {"sizes_of_spin_moments_μB": {"Cr": 3.76}}, "without_it_on_the_same_k_points": {"sizes_of_spin_moments_μB": {"Cr": 3.76}}, "list_of_orders": [{"order": "the ground state's order (spins opposed in all of the Cr–Cr pairs at 7.29 Å, none at 8.09 Å and none at 8.24 Å)", "energy_meV_per_magnetic_atom": -0.4}, {"order": "parallel spins", "energy_meV_per_magnetic_atom": 0}, {"order": "spins opposed in all of the Cr–Cr pairs at 7.29 Å, all at 8.09 Å and half at 8.24 Å", "energy_meV_per_magnetic_atom": 0.2}, {"order": "spins opposed in none of the Cr–Cr pairs at 7.29 Å, all at 8.09 Å and half at 8.24 Å", "energy_meV_per_magnetic_atom": 0.5}]}, "structure": {"cell": {"a": 14.348, "b": 8.091, "c": 7.286, "beta": 94.18}, "sites": [["Cs", "4i", 0.3269, 0, 0.2644], ["Ca", "2a", 0, 0, 0], ["Cr", "2c", 0, 0, 0.5], ["I", "4i", 0.1781, 0, 0.7901], ["I", "8j", 0.0804, 0.2466, 0.2935]], "relaxed_in": "r²SCAN+U+rVV10 (U = 1 eV on Cr)", "starting_structure": "a calculated one from the Alexandria database"}, "ground_state": {"method": "r²SCAN+U+rVV10", "program": "dft", "energy_above_hull_meV_per_atom": 12}, "notes_on_the_results": {"notes": ["By their coarse meshes of k-points, the list's energies can be several meV off.", "The crystal's relaxation began in space group P-3m1 with 10 atoms in the primitive cell, and didn't keep that symmetry.", "The magnetic order is undecided, since the lowest states are too close to rank with confidence. One of them has a net moment of 4.0 μB per formula unit, and the values are for another. Spins are opposed in all of the Cr–Cr pairs at 7.29 Å and in none at 8.09 Å. The spins form alternating (001) layers, 7.3 Å apart. With its spins parallel, the net moment is 4.00 μB per formula unit, which counts the spin outside the spheres too.", "This is the lowest state found from seven collinear starts. The list's distances and energies, per Cr, are from rougher runs with fewer k-points, on the structure relaxed from parallel spins. With the full k-points, and relaxed only where that promised a gain, this state lies 0.4 meV per Cr below parallel spins. Relaxing this order promised next to no gain, so its structure is the one to which the parallel start relaxed. In the rougher runs, an opposed order at +0.5 meV per Cr has a gap in r²SCAN+U+rVV10 that is 0.17 eV wider than parallel spins'. The list leaves out further states, from +1.3 up.", "The electrons with a U may settle in several states, and this is the lowest that a search found in this cell. The orbitals with a U have less symmetry than the starting structure, and the atoms were free to follow. A run that starts from free atoms' orbitals, with high parallel spins, ends instead in a metal. That lies 6 meV per atom above the lowest state that a search of the orbitals finds, with both on a starting guess that a learned potential had relaxed and DFT hadn't."]}}